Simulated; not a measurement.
{"formula": "Pt(NH3)4Cl2", "space_group": "I4/mmm", "property": "refractive index and optical absorption", "method": {"name": "r²SCAN+rVV10 by independent particles, moved to HSE06's gap, without excitons, local fields, phonons or spin–orbit coupling", "program": "dft", "known_error": "In our tests on three crystals of molecules or rare-gas atoms the refractive index was 6 to 9% too high, partly because their relaxed cells are denser than the measured ones."}, "notes": ["If p, d or f levels of Pt form a band edge, spin–orbit coupling mixes them, which can brighten a weak or forbidden transition, though not one that parity forbids, and can shrink the spread between polarisations.", "If this gap lies between the filled and the empty d levels of Pt, excitations within that shell can absorb light far below it.", "The onsets rest on HSE06's gap, which is too narrow in such crystals, and leave out excitons, which lower a real edge and so take back much of that error, or reverse it. In our two tests, that gap lay 0.3 and 0.4 eV above the measured edge of absorption.", "The remaining notes are on the crystal's structure and ground state.", "In a crystal of molecules, the gap in r²SCAN+rVV10 was typically 35 to 45% narrower than by G₀W₀ in our tests.", "With spin–orbit coupling a gap in r²SCAN+rVV10 is usually too narrow, so it needn't be nearer the real one than the gap without."], "caution": "Some of these results are doubtful; see the notes after them.", "structure": {"cell": {"a": 10.007, "c": 8.393}, "sites": [["Pt", "4e", 0, 0, 0.2011], ["N", "16n", 0, 0.2048, 0.2069], ["H", "16n", 0, 0.2337, 0.3234], ["H", "32o", 0.0833, 0.2434, 0.1529], ["Cl", "8h", 0.2744, 0.2744, 0]], "relaxed_in": "r²SCAN+rVV10", "starting_structure": "a calculated one from the Open Quantum Materials Database"}, "values": {"refractive_index_at_long_wavelengths": 1.65, "electronic_permittivity": 2.71, "refractive_index_at_589_nm": 1.67, "refractive_index_at_589_nm_by_polarisation": {"across c": 1.67, "along c": 1.68}, "birefringence_at_long_wavelengths": 0.006, "birefringence_at_589_nm": 0.013, "abbe_number": 41, "onset_of_direct_absorption_at_1_per_μm_eV": 5.55, "onset_above_band_gap_eV": 1.29, "onset_of_direct_absorption_at_10_per_μm_eV": 5.72, "direct_absorption_at_589_nm_per_μm": 0, "efficiency_of_an_ideal_solar_cell_0.5_μm_thick_by_direct_absorption_percent": 0.0}, "ground_state": {"method": "r²SCAN+rVV10", "program": "dft", "energy_above_hull_meV_per_atom": 7, "magnetic_order": "none"}, "notes_on_the_results": {"notes": ["Every transition is moved up by 1.05 eV, which makes the least direct gap 4.26 eV, as in HSE06. That is also its band gap.", "The transition across r²SCAN+rVV10's least direct gap, at Γ, is forbidden or nearly so: its Kane energy 2|p|²/m is under 0.01 eV. The first transition at that point whose mean Kane energy is 1 eV or more lies 1.64 eV higher.", "Direct absorption that is under 1 per μm, but can still matter in a thick piece, begins at the least direct gap of 4.26 eV.", "Some polarisation reaches 1 per μm at 5.53 eV, and at 6.09 eV all of them do, a spread of 0.56 eV. By axis, it is first reached at 6.09 eV across c and 5.53 eV along c.", "Up to 11 eV, the mean ε₂, smoothed by 0.1 eV, has peaks of 1.6 at 5.9 eV, 4.3 at 8.9 eV and 3.2 at 10.0 eV.", "Spin–orbit coupling, which is left out, narrows the least direct gap by 0.18 eV, and may move the onsets by as much."]}, "run_times": {"this_property": ["HSE06 single point with band energies (38 atoms, 3×3×3 k-mesh, bands at 7 k-points): 36 s on 16 vCPUs (Intel Xeon).", "r²SCAN+rVV10 single point with independent-particle optics (38 atoms, 45 k-points, 172 bands, k·p interpolation between the k-points): 2.7 min on 4 vCPUs (Intel Xeon).", "r²SCAN+rVV10 single point with independent-particle optics (38 atoms, 45 k-points, 1 k-point for the optics, 65 empty bands): 15 s on 16 vCPUs (Intel Xeon).", "Together these used 24 vCPU-minutes."]}}